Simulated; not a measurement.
{"formula": "Li3Pa3VSe8", "space_group": "R-3m", "property": "orbital make-up of the electronic states", "method": {"name": "r²SCAN, with Löwdin's projections of the states", "program": "our DFT code", "known_error": "In our tests on 61 crystals, our DFT code and VASP agreed within 0.05 eV on a centre and 1 point on a share nine times in ten, but another choice of orbitals often changes a share by 10 to 60% of itself, and typically moves a centre by 0.1 eV, or by 0.3 for an early metal's d and 0.7 for a metal's p."}, "notes": ["Our DFT code projects the states on free atoms' orbitals, made orthogonal by Löwdin's method, and our own script averages over energy, so counts and shares are approximate.", "A shell's centre is the mean energy of the middle 80% of its filled states, over all its element's atoms, and its marks are the means around their 10% and 90% points. Its count includes its share of the bonds, so a formally empty shell has one too.", "Energies are from the Fermi level, and states are counted down to −12 eV, or −17 for Pa 6d, V 3d and Se 4p. A shell may have gaps between its marks, so its centre is a mean and needn't be a level. Weight in a distant band can pull a mark far out, and the centre too.", "In reality the 5f states of Pa are much changed by spin–orbit coupling and by correlation, which are left out, so their figures are only a rough guide.", "Densities of states are of both spins, and are converged to about 5%, except beside narrow peaks and in dips. Those at the Fermi level are averaged over about 0.1 eV, so beside a steep edge they take in its tail.", "The rest of the states lies in shells that aren't named, such as most elements' outer s, or in no orbital, as between the atoms. Most metals' empty p shells aren't projected on, so their neighbours' counts and shares take in part of that weight.", "The d shell of Pa is wide enough to take in part of the neighbours' states, so its weight in the filled states and at the Fermi level can be too high.", "These states are calculated without spin–orbit coupling, which would split Se 4p.", "The remaining notes are on the crystal's structure and ground state.", "Few compounds of Pa have been made, so a missing competing phase is likelier than usual.", "A partly filled 5f shell has several states in r²SCAN, and a calculation can end in one that is up to 0.1 eV per atom above the lowest, with another gap and another ranking of the magnetic orders.", "r²SCAN puts the filled 5f levels of protactinium too high and the empty ones too low, which can close a gap, and then makes its magnetic order unreliable.", "Without a U, r²SCAN can turn an insulating sulfide or selenide with moments into a metal, as r²SCAN did GaV₄S₈ in our tests, though most such metals had no gap in HSE06 either.", "r²SCAN can give a metal moments that are too large, or that the real one lacks, and can choose the wrong order."], "caution": "The crystal's structure or ground state is in some doubt; see the notes after the results.", "values": {"filled_shells": {"Pa 6d": {"electrons_per_atom": 2.4, "centre_eV": null, "lower_mark_eV": null, "upper_mark_eV": -1.8}, "Pa 5f": {"electrons_per_atom": 1.9, "centre_eV": -1.04, "lower_mark_eV": -3.5, "upper_mark_eV": -0.1}, "V 3d": {"electrons_per_atom": 3.7, "centre_eV": -1.61, "lower_mark_eV": -3.8, "upper_mark_eV": -0.8}, "Se 4p": {"electrons_per_atom": 4.6, "centre_eV": -3.55, "lower_mark_eV": -5.0, "upper_mark_eV": -2.4}}, "states_at_the_fermi_level_per_eV_per_atom": 0.49, "mean_states_per_eV_per_atom_in_ranges_from_the_fermi_level": {"−1.5 to 0 eV": 0.31, "−0.3 to 0 eV": 0.89, "0 to 0.3 eV": 0.33, "0 to 1.5 eV": 1.04}, "shares_at_the_fermi_level_percent": {"Pa 5f": 63, "Pa 6d": 26, "Se 4p": 6, "V 3d": 2, "the rest": 3}, "states_at_the_fermi_level_per_eV_per_atom_of_its_element": {"Pa 6d": 0.63, "Pa 5f": 1.53, "V 3d": 0.17, "Se 4p": 0.056}}, "structure": {"cell": {"a": 8.02, "c": 19.72}, "sites": [["Li", "9d", 0.5, 0, 0.5], ["Pa", "9e", 0.5, 0, 0], ["V", "3a", 0, 0, 0], ["Se", "6c", 0, 0, 0.2458], ["Se", "18h", 0.1572, 0.8428, 0.0812]], "relaxed_in": "r²SCAN", "starting_structure": "a calculated one from the Alexandria database"}, "ground_state": {"method": "r²SCAN", "program": "our DFT code", "energy_above_hull_meV_per_atom": 38, "magnetic_order": "ferromagnetic", "kind_of_order_is_decided_in_this_method": false}, "notes_on_the_results": {"notes": ["Part of Pa 6d lies far down, among the s bands, which pull its lower mark down to −13.6 eV, and can pull its centre too, which comes out at −4.95 eV, so neither is given as a value.", "Within 1.5 eV of the Fermi level the density of states, per eV and atom and averaged over about 0.1 eV, is highest (3.10) at the upper end of that range. Unaveraged, it is under 0.002, as in a gap or a very light band, from about −2.03 to −1.08 eV.", "The remaining notes are on the crystal's structure and ground state.", "The ground state's moments on protactinium are the spins alone, without the orbital moments that spin–orbit coupling brings. The real moments on protactinium, and their order, may be quite different, or they may vanish.", "The magnetic order is undecided, since the lowest states are too close to rank with confidence.", "Spin–orbit coupling takes the ground state's density of states at the Fermi level from 0.49 to 0.68 per eV per atom. So large a change may come from a sharp peak, and is then unreliable."]}, "run_times": {"this_property": ["Our DFT code, r²SCAN single point with density of states (15 atoms, 6×6×6 k-mesh, 10×10×10 k-mesh for the density of states, spin-polarised): 68 s on 16 vCPUs (Intel Xeon)."]}}